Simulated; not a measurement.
{"formula": "Zr2PtGe", "space_group": "P2_1/m", "property": "electric field gradients and quadrupole couplings", "method": {"name": "r²SCAN", "program": "dft", "known_error": "These runs use's own PAW data, which differ from the ground state's."}, "notes": ["The gradients are for atoms at rest. Vzz is the tensor's principal value of largest size. A coupling is the size of eQVzz/h, for the isotope's tabulated quadrupole moment Q (Stone, IAEA, INDC(NDS)-0833, 2021). A site's number counts its element's sites in the structure's order.", "Spin–orbit coupling is left out, which can move the gradients at and beside Pt. In our tests it moved some heavy elements' by next to nothing, and Bi's in Bi₂Se₃ by over half.", "We haven't compared a gradient at Pt with measurement, so the known error doesn't cover it."], "caution": "Some of these results are doubtful; see the notes after them.", "structure": {"cell": {"a": 5.473, "b": 3.906, "c": 7.735, "beta": 110.06}, "sites": [["Zr", "2e", 0.2018, 0.25, 0.4229], ["Zr", "2e", 0.724, 0.25, 0.9315], ["Pt", "2e", 0.1312, 0.25, 0.8], ["Ge", "2e", 0.6228, 0.25, 0.2975]], "relaxed_in": "r²SCAN", "starting_structure": "a calculated one from the Alexandria database"}, "values": {"sites": {"Zr1": {"Vzz_1e21_V_per_m2": -1.25, "asymmetry": 0.27, "isotope": "91Zr", "quadrupole_coupling_size_MHz": 5.31, "highest_NQR_line_MHz": 1.57}, "Zr2": {"Vzz_1e21_V_per_m2": -3.39, "asymmetry": 0.24, "isotope": "91Zr", "quadrupole_coupling_size_MHz": 14.4, "highest_NQR_line_MHz": 4.27}, "Pt": {"Vzz_1e21_V_per_m2": 10.4, "asymmetry": 0.31, "Vzz_axis": "along b"}, "Ge": {"Vzz_1e21_V_per_m2": -2.54, "asymmetry": 0.29, "isotope": "73Ge", "quadrupole_coupling_size_MHz": 12.0, "highest_NQR_line_MHz": 1.99}}}, "ground_state": {"method": "r²SCAN", "program": "dft", "energy_above_hull_meV_per_atom": 54, "magnetic_order": "none"}, "notes_on_the_results": {"notes": ["By Löwdin's projections in the DFT code, Pt's d orbitals hold 8.81 electrons, and dxy + dx²−y² − (dxz + dyz)/2 − dz² is 0.00, with z along the axis of Vzz. These counts move charge from anions to cations, so they compare only between sites with like neighbours, and to about 0.03 electron. A positive imbalance makes Vzz more positive, but uneven p orbitals, which aren't counted, often outweigh it.", "The gradient at Pt is what is left of large parts that cancel.", "At Zr1, Zr2 and Ge, a coarser mesh of k-points may change the gradient by up to a quarter, or by 0.04 × 10²¹ V/m² where it is small."]}, "run_times": {"this_property": ["r²SCAN single point with electric field gradients (8 atoms, 2,496 k-points): 65 s on 16 vCPUs (Intel Xeon).", "r²SCAN single point with electric field gradients on a coarser k-mesh as a check (8 atoms, 1,120 k-points): 2.0 min on 4 vCPUs (Intel Xeon).", "r²SCAN single point (8 atoms, 616 k-points): 14 s on 16 vCPUs (AMD EPYC).", "Together these used 29 vCPU-minutes."]}}